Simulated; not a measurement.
{"formula": "Mg5Ag2Ga12", "space_group": "C2/m", "property": "electric field gradients and quadrupole couplings", "method": {"name": "r²SCAN", "program": "dft", "known_error": "In our tests on 74 crystals, 83 quadrupole couplings of various elements lay typically 10% from the measured ones, and within 25% four times in five, though small ones can be far off."}, "notes": ["The gradients are for atoms at rest. Vzz is the tensor's principal value of largest size. A coupling is the size of eQVzz/h, for the isotope's tabulated quadrupole moment Q (Stone, IAEA, INDC(NDS)-0833, 2021). A site's number counts its element's sites in the structure's order."], "caution": "Some of these results are doubtful; see the notes after them.", "structure": {"cell": {"a": 12.851, "b": 8.623, "c": 6.325, "beta": 91.7}, "sites": [["Mg", "2a", 0, 0, 0], ["Mg", "4i", 0.2745, 0, 0.9424], ["Mg", "4i", 0.3257, 0, 0.4652], ["Ag", "4h", 0, 0.266, 0.5], ["Ga", "4i", 0.1133, 0, 0.551], ["Ga", "4i", 0.4922, 0, 0.8001], ["Ga", "8j", 0.1366, 0.2452, 0.8215], ["Ga", "8j", 0.1607, 0.2049, 0.2348]], "relaxed_in": "r²SCAN", "starting_structure": "a calculated one from the Alexandria database"}, "values": {"sites": {"Mg1": {"Vzz_1e21_V_per_m2": 1.11, "asymmetry": 0.24, "isotope": "25Mg", "quadrupole_coupling_size_MHz": 5.33, "highest_NQR_line_MHz": 1.58}, "Mg2": {"Vzz_1e21_V_per_m2": -0.53, "asymmetry": 0.88, "isotope": "25Mg", "quadrupole_coupling_size_MHz": 2.54, "highest_NQR_line_MHz": 0.686}, "Mg3": {"Vzz_1e21_V_per_m2": 0.52, "asymmetry": 0.75, "isotope": "25Mg", "quadrupole_coupling_size_MHz": 2.51, "highest_NQR_line_MHz": 0.691}, "Ag": {"Vzz_1e21_V_per_m2": -2.07, "asymmetry": 0.05}, "Ga1": {"Vzz_1e21_V_per_m2": 1.39, "asymmetry": 0.08, "Vzz_axis": "at 52° to its shortest bond (to Ga)", "isotope": "69Ga", "quadrupole_coupling_size_MHz": 5.75, "highest_NQR_line_MHz": 2.88}, "Ga2": {"Vzz_1e21_V_per_m2": -4.12, "asymmetry": 0.69, "Vzz_axis": "along c (towards a neighbouring Ga)", "isotope": "69Ga", "quadrupole_coupling_size_MHz": 17.0, "highest_NQR_line_MHz": 9.17}, "Ga3": {"Vzz_1e21_V_per_m2": 3.95, "asymmetry": 0.45, "Vzz_axis": "at 64° to its shortest bond (to Ga)", "isotope": "69Ga", "quadrupole_coupling_size_MHz": 16.3, "highest_NQR_line_MHz": 8.44}, "Ga4": {"Vzz_1e21_V_per_m2": 2.77, "asymmetry": 0.64, "Vzz_axis": "at 88° to its shortest bond (to Ga)", "isotope": "69Ga", "quadrupole_coupling_size_MHz": 11.5, "highest_NQR_line_MHz": 6.12}}}, "ground_state": {"method": "r²SCAN", "program": "dft", "energy_above_hull_meV_per_atom": 87, "magnetic_order": "none"}, "notes_on_the_results": {"notes": ["By Löwdin's projections, Ga2's p orbital along the axis of Vzz holds 0.85 electrons, and the two across it 0.76 each on average; Ga3's p orbital along the axis of Vzz holds 0.72 electrons, and the two across it 0.88 each on average; Ga4's p orbital along the axis of Vzz holds 0.83 electrons, and the two across it 0.78 each on average. These counts move charge from anions to cations, so they compare only between sites with like neighbours, and to about 0.03 electron. In our tests an imbalance of under 0.2 electron followed the gradient poorly.", "At Mg1, Mg2, Mg3 and Ag, a coarser mesh of k-points may change the gradient by up to a quarter, or by 0.04 × 10²¹ V/m² where it is small.", "Where the asymmetry is near 1, Vzz's sign and axis say little."]}, "run_times": {"this_property": ["r²SCAN single point with electric field gradients, 2 runs (19 atoms): 11 s (256 k-points) and 22 s (576 k-points) on 16 vCPUs (AMD EPYC).", "r²SCAN single point (19 atoms, 256 k-points): 17 s on 16 vCPUs (AMD EPYC).", "Together these used 13 vCPU-minutes."]}}